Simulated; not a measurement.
{"series": "H2*, on the clean faces of conductors", "what_changes": "the face", "about": "These values are gathered from the members' own records, and the series may have further members that aren't given here. A pair of members is compared in the methods that have both. The methods disagree on it if two put it in opposite orders, each by more than any stated margin, and it's otherwise too close to tell if one is within that margin. Signs are counted likewise. A percentage is null where the mean size is within the margin. Agreement between methods doesn't show that they're right.", "quantities": [{"quantity": "the energy of H2(g) → H2*, in eV", "methods_and_checks": ["Plane-wave PAW DFT. rev-vdW-DF2 made the structures and vibrations, from starts that learned potentials proposed, and r²SCAN+rVV10, optB88-vdW and RPBE are single points on those structures. optB88-vdW is close kin to rev-vdW-DF2, so their agreement shows little, and RPBE has no dispersion, so it binds large fragments too weakly. A star marks what is adsorbed. Each fragment is alone in its cell on a clean face, where a film that grows is crowded and rough. Energies are electronic, with no zero-point energy unless they say so. Against 9 binding energies of H, O and small molecules on Ru, Rh and Ir, derived from measurements, the mean absolute error was 0.33 eV (29% of the mean size) in rev-vdW-DF2, 0.49 (43%) in r²SCAN+rVV10, 0.33 (29%) in optB88-vdW and 0.29 (25%) in RPBE. In rev-vdW-DF2, all of them were too strong. RPBE's error is mostly that of NH₃ and two alkanes, which it binds too weakly or not at all. In rev-vdW-DF2, 7 differences between them of over 0.2 eV (0.61 on average) were 25% off, and 100% had the right sign. So rev-vdW-DF2 missed our pass mark (0.2 eV and 25%, with differences under 50% off and 85% right in sign). Trends between faces are barely tested. No measured case had a halogen, a precursor or a large ligand, or was on Mo or a compound."], "members": [{"member": "Al₃Sc(111)", "rev-vdW-DF2": -0.28, "r²SCAN+rVV10": -0.3, "optB88-vdW": -0.27, "RPBE": -0.09}, {"member": "Al₃Ta(110)", "rev-vdW-DF2": -0.06, "r²SCAN+rVV10": -0.05, "optB88-vdW": -0.07, "RPBE": 0.01}, {"member": "Al₃Ti(110)", "rev-vdW-DF2": -0.05, "r²SCAN+rVV10": -0.05, "optB88-vdW": -0.06, "RPBE": 0.01}, {"member": "C49-TiSi₂(021)", "rev-vdW-DF2": -0.05, "r²SCAN+rVV10": -0.04, "optB88-vdW": -0.06, "RPBE": 0.01}, {"member": "C54-TiSi₂(111)", "rev-vdW-DF2": -0.05, "r²SCAN+rVV10": -0.05, "optB88-vdW": -0.07, "RPBE": 0.01}, {"member": "C54-TiSi₂(131)", "rev-vdW-DF2": -0.39, "r²SCAN+rVV10": -0.43, "optB88-vdW": -0.38, "RPBE": -0.17}, {"member": "Co(0001)", "rev-vdW-DF2": -0.29, "r²SCAN+rVV10": -0.34, "optB88-vdW": -0.22, "RPBE": -0.02}, {"member": "CoAl(110)", "note": "In DFT 2 of its 5 starts didn't stay whole, and the lowest of those became 2 H*, so this minimum may be a high and short-lived one, whose energy is no guide to how strongly the face binds it.", "rev-vdW-DF2": -0.04, "r²SCAN+rVV10": -0.04, "optB88-vdW": -0.05, "RPBE": 0.0}, {"member": "CoSi(100)", "rev-vdW-DF2": -0.66, "r²SCAN+rVV10": -0.83, "optB88-vdW": -0.59, "RPBE": -0.44}, {"member": "CoSi₂(110)", "rev-vdW-DF2": -0.39, "r²SCAN+rVV10": -0.52, "optB88-vdW": -0.36, "RPBE": -0.22}, {"member": "CoSi₂(111)", "rev-vdW-DF2": -0.05, "r²SCAN+rVV10": -0.04, "optB88-vdW": -0.06, "RPBE": 0.01}, {"member": "CsCl-type RuSi(110)", "rev-vdW-DF2": -0.35, "r²SCAN+rVV10": -0.48, "optB88-vdW": -0.26, "RPBE": -0.13}, {"member": "Cu(111)", "rev-vdW-DF2": -0.04, "r²SCAN+rVV10": -0.05, "optB88-vdW": -0.05, "RPBE": 0.02}, {"member": "D0₂₃-ZrAl₃(110)", "rev-vdW-DF2": -0.06, "r²SCAN+rVV10": -0.05, "optB88-vdW": -0.07, "RPBE": 0.01}, {"member": "HfN(100)", "rev-vdW-DF2": -0.15, "r²SCAN+rVV10": -0.22, "optB88-vdW": -0.16, "RPBE": 0.05}, {"member": "HfSi(210)", "rev-vdW-DF2": -0.38, "r²SCAN+rVV10": -0.44, "optB88-vdW": -0.37, "RPBE": -0.18}, {"member": "Ir(100)", "note": "In DFT 2 of its 4 starts didn't stay whole, and the lowest of those became 2 H*, so this minimum may be a high and short-lived one, whose energy is no guide to how strongly the face binds it.", "rev-vdW-DF2": -0.05, "r²SCAN+rVV10": -0.07, "optB88-vdW": -0.06, "RPBE": 0.03}, {"member": "Ir(111)", "rev-vdW-DF2": -0.05, "r²SCAN+rVV10": -0.06, "optB88-vdW": -0.06, "RPBE": 0.02}, {"member": "Ir(211)", "note": "In DFT 4 of its 5 starts didn't stay whole, and the lowest of those became 2 H*, so this minimum may be a high and short-lived one, whose energy is no guide to how strongly the face binds it.", "rev-vdW-DF2": -0.06, "r²SCAN+rVV10": -0.07, "optB88-vdW": -0.07, "RPBE": 0.02}, {"member": "IrAl(110)", "rev-vdW-DF2": -0.04, "r²SCAN+rVV10": -0.04, "optB88-vdW": -0.06, "RPBE": 0.01}, {"member": "IrSi(011)", "rev-vdW-DF2": -0.06, "r²SCAN+rVV10": -0.07, "optB88-vdW": -0.07, "RPBE": 0.02}, {"member": "MnP-type RhSi(011)", "rev-vdW-DF2": -0.05, "r²SCAN+rVV10": -0.05, "optB88-vdW": -0.07, "RPBE": 0.01}, {"member": "Mo(110)", "rev-vdW-DF2": -0.4, "r²SCAN+rVV10": -0.49, "optB88-vdW": -0.35, "RPBE": -0.21}, {"member": "Mo(111)", "rev-vdW-DF2": -0.22, "r²SCAN+rVV10": -0.3, "optB88-vdW": -0.19, "RPBE": -0.03}, {"member": "Mo(321)", "rev-vdW-DF2": -0.44, "r²SCAN+rVV10": -0.57, "optB88-vdW": -0.41, "RPBE": -0.27}, {"member": "Mo₃Si(110)", "rev-vdW-DF2": -0.38, "r²SCAN+rVV10": -0.45, "optB88-vdW": -0.32, "RPBE": -0.16}, {"member": "Mo₅Si₃(110)", "rev-vdW-DF2": -0.06, "r²SCAN+rVV10": -0.05, "optB88-vdW": -0.07, "RPBE": 0.01}, {"member": "Ni(111)", "rev-vdW-DF2": -0.26, "r²SCAN+rVV10": -0.35, "optB88-vdW": -0.2, "RPBE": 0.0}, {"member": "NiAl(100)", "rev-vdW-DF2": -0.04, "r²SCAN+rVV10": -0.03, "optB88-vdW": -0.05, "RPBE": 0.0}, {"member": "NiAl(110)", "rev-vdW-DF2": -0.04, "r²SCAN+rVV10": -0.04, "optB88-vdW": -0.05, "RPBE": 0.01}, {"member": "NiSi(010)", "rev-vdW-DF2": -0.1, "r²SCAN+rVV10": -0.2, "optB88-vdW": -0.05, "RPBE": 0.11}, {"member": "NiSi(111)", "rev-vdW-DF2": -0.07, "r²SCAN+rVV10": -0.06, "optB88-vdW": -0.08, "RPBE": 0.02}, {"member": "NiSi₂(111)", "rev-vdW-DF2": -0.05, "r²SCAN+rVV10": -0.04, "optB88-vdW": -0.06, "RPBE": 0.02}, {"member": "Ni₂Al₃(10-11)", "rev-vdW-DF2": -0.05, "r²SCAN+rVV10": -0.05, "optB88-vdW": -0.06, "RPBE": 0.01}, {"member": "Pt(111)", "rev-vdW-DF2": -0.06, "r²SCAN+rVV10": -0.08, "optB88-vdW": -0.07, "RPBE": 0.04}, {"member": "PtSi(011)", "rev-vdW-DF2": -0.05, "r²SCAN+rVV10": -0.05, "optB88-vdW": -0.07, "RPBE": 0.01}, {"member": "Rh(100)", "note": "In DFT 4 of its 5 starts didn't stay whole, and the lowest of those became 2 H*, so this minimum may be a high and short-lived one, whose energy is no guide to how strongly the face binds it.", "rev-vdW-DF2": -0.05, "r²SCAN+rVV10": -0.08, "optB88-vdW": -0.07, "RPBE": 0.05}, {"member": "Rh(111)", "rev-vdW-DF2": -0.47, "r²SCAN+rVV10": -0.65, "optB88-vdW": -0.39, "RPBE": -0.22}, {"member": "Rh(211)", "rev-vdW-DF2": -0.59, "r²SCAN+rVV10": -0.75, "optB88-vdW": -0.52, "RPBE": -0.38}, {"member": "RhAl(110)", "rev-vdW-DF2": -0.52, "r²SCAN+rVV10": -0.71, "optB88-vdW": -0.41, "RPBE": -0.3}, {"member": "Ru(0001)", "rev-vdW-DF2": -0.52, "r²SCAN+rVV10": -0.69, "optB88-vdW": -0.44, "RPBE": -0.28}, {"member": "Ru(10-11)", "note": "In DFT 1 of its 4 starts didn't stay whole, and the lowest of those became 2 H*, so this minimum may be a high and short-lived one, whose energy is no guide to how strongly the face binds it.", "rev-vdW-DF2": -0.53, "r²SCAN+rVV10": -0.68, "optB88-vdW": -0.47, "RPBE": -0.32}, {"member": "Ru(10-15)", "rev-vdW-DF2": -0.61, "r²SCAN+rVV10": -0.76, "optB88-vdW": -0.55, "RPBE": -0.41}, {"member": "RuAl(100)", "rev-vdW-DF2": -0.05, "r²SCAN+rVV10": -0.04, "optB88-vdW": -0.06, "RPBE": 0.01}, {"member": "RuAl(110)", "rev-vdW-DF2": -0.78, "r²SCAN+rVV10": -0.94, "optB88-vdW": -0.69, "RPBE": -0.56}, {"member": "ScSi(010)", "rev-vdW-DF2": -0.22, "r²SCAN+rVV10": -0.24, "optB88-vdW": -0.22, "RPBE": -0.05}, {"member": "TaSi₂(10-12)", "rev-vdW-DF2": -0.06, "r²SCAN+rVV10": -0.05, "optB88-vdW": -0.07, "RPBE": 0.01}, {"member": "TiN(100)", "rev-vdW-DF2": -0.12, "r²SCAN+rVV10": -0.17, "optB88-vdW": -0.13, "RPBE": 0.07}, {"member": "TiSi(210)", "rev-vdW-DF2": -0.38, "r²SCAN+rVV10": -0.42, "optB88-vdW": -0.36, "RPBE": -0.17}, {"member": "Ti₅Si₃(0001)", "note": "It has no spin in r²SCAN+rVV10, which would make the slab a stronger magnet. Its energy includes rev-vdW-DF2's change with spin less the clean slab's, of -0.01 eV. It had the program's warning on its electronic state: unconfirmed state.", "rev-vdW-DF2": -0.38, "r²SCAN+rVV10": -0.42, "optB88-vdW": -0.36, "RPBE": -0.17}, {"member": "W(110)", "rev-vdW-DF2": -0.43, "r²SCAN+rVV10": -0.58, "optB88-vdW": -0.37, "RPBE": -0.25}, {"member": "ZrSi₂(021)", "rev-vdW-DF2": -0.14, "r²SCAN+rVV10": -0.17, "optB88-vdW": -0.11, "RPBE": 0.06}, {"member": "hexagonal MoSi₂(10-11)", "rev-vdW-DF2": -0.06, "r²SCAN+rVV10": -0.05, "optB88-vdW": -0.08, "RPBE": 0.01}, {"member": "tetragonal MoSi₂(110)", "rev-vdW-DF2": -0.61, "r²SCAN+rVV10": -0.69, "optB88-vdW": -0.55, "RPBE": -0.38}, {"member": "tetragonal MoSi₂(112)", "rev-vdW-DF2": -0.06, "r²SCAN+rVV10": -0.06, "optB88-vdW": -0.08, "RPBE": 0.02}, {"member": "tetragonal WSi₂(112)", "rev-vdW-DF2": -0.06, "r²SCAN+rVV10": -0.06, "optB88-vdW": -0.08, "RPBE": 0.02}, {"member": "β-Mo₂N(001)", "rev-vdW-DF2": -0.58, "r²SCAN+rVV10": -0.69, "optB88-vdW": -0.55, "RPBE": -0.33}, {"member": "γ-TiAl(110)", "rev-vdW-DF2": -0.05, "r²SCAN+rVV10": -0.04, "optB88-vdW": -0.06, "RPBE": 0.0}, {"member": "δ-Ni₂Si(100)", "rev-vdW-DF2": -0.58, "r²SCAN+rVV10": -0.73, "optB88-vdW": -0.52, "RPBE": -0.37}, {"member": "η₂-CuAl(001)", "rev-vdW-DF2": -0.05, "r²SCAN+rVV10": -0.05, "optB88-vdW": -0.06, "RPBE": 0.01}, {"member": "θ-CuAl₂(001)", "rev-vdW-DF2": -0.05, "r²SCAN+rVV10": -0.05, "optB88-vdW": -0.06, "RPBE": 0.01}, {"member": "θ-CuAl₂(101)", "rev-vdW-DF2": -0.04, "r²SCAN+rVV10": -0.04, "optB88-vdW": -0.06, "RPBE": 0.01}], "agreement": {"margin": 0.05, "all methods but RPBE": {"on_each_member's_sign": {"agree": 35, "disagree": 0, "too_close_to_tell": 27}, "on_each_pair's_order": {"agree": 1216, "disagree": 2, "too_close_to_tell": 673}}, "all methods": {"on_each_member's_sign": {"agree": 22, "disagree": 3, "too_close_to_tell": 37}, "on_each_pair's_order": {"agree": 1056, "disagree": 58, "too_close_to_tell": 777}}, "r²SCAN+rVV10 against rev-vdW-DF2": {"on_each_member's_sign": {"agree": 36, "disagree": 0, "too_close_to_tell": 26}, "on_each_pair's_order": {"agree": 1280, "disagree": 0, "too_close_to_tell": 611}, "mean_difference": -0.0492, "mean_absolute_difference_as_percent_of_the_mean_size": 23.8, "mean_absolute_difference_in_changes_between_members_as_percent_of_their_mean_size": 30.4}, "optB88-vdW against rev-vdW-DF2": {"on_each_member's_sign": {"agree": 40, "disagree": 0, "too_close_to_tell": 22}, "on_each_pair's_order": {"agree": 1231, "disagree": 0, "too_close_to_tell": 660}, "mean_difference": 0.0156, "mean_absolute_difference_as_percent_of_the_mean_size": 13.3, "mean_absolute_difference_in_changes_between_members_as_percent_of_their_mean_size": 17.2}, "RPBE against rev-vdW-DF2": {"on_each_member's_sign": {"agree": 22, "disagree": 3, "too_close_to_tell": 37}, "on_each_pair's_order": {"agree": 1083, "disagree": 30, "too_close_to_tell": 778}, "mean_difference": 0.136, "mean_absolute_difference_as_percent_of_the_mean_size": 61.2, "mean_absolute_difference_in_changes_between_members_as_percent_of_their_mean_size": 37.1}}}]}